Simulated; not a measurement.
{"formula": "Yb2Mn2O7", "space_group": "Fd-3m", "property": "orbital make-up of the electronic states", "method": {"name": "r²SCAN+U (U = 1.7 eV on Mn), with Löwdin's projections of the states", "program": "our DFT code", "known_error": "In our tests on eleven compounds of Cr to Ni, VASP's U, which acts on other orbitals than our DFT code's, gave the d states 1 to 9 points more of the valence edge, in one made the lowest empty state another band's, and moved the d states' centre up by up to 0.4 eV and the anion's p down by up to 0.6 in the five where those were compared, while another choice of orbitals often changes a share by 10 to 60% of itself."}, "notes": ["Our DFT code projects the states on free atoms' orbitals, made orthogonal by Löwdin's method, and our own script averages over energy, so counts and shares are approximate.", "A shell's centre is the mean energy of the middle 80% of its filled states, over all its element's atoms, and its marks are the means around their 10% and 90% points. Its count includes its share of the bonds, so a formally empty shell has one too.", "What a shell has below the lowest energy that is counted, as in the 2s bands of N, O and F, is left out, so its count can be short.", "Energies are from the valence-band top, and states are counted down to −12 eV. A shell may have gaps between its marks, so its centre is a mean and needn't be a level. Weight in a distant band can pull a mark far out, and the centre too.", "The U lowers the filled states of the shell that it acts on and raises the empty ones, so these figures depend on its size.", "The shares of the highest filled and the lowest empty state are means over any states that are degenerate with them. Those within 0.3 eV can differ, since a flatter band nearby can outweigh that state.", "The rest of the states lies in shells that aren't named, such as most elements' outer s, or in no orbital, as between the atoms. Most metals' empty p shells aren't projected on, so their neighbours' counts and shares take in part of that weight.", "The d shell of Yb is wide enough to take in part of the neighbours' states, so its weight in the filled states can be too high.", "These states are calculated without spin–orbit coupling, which would split Yb 4f.", "The remaining notes are on the crystal's structure and ground state.", "r²SCAN binds trivalent Yb too weakly, by about 0.6 eV for each Yb atom beyond its usual error, and divalent YbCl₂ by 0.4, in our tests against measurement. It also puts Yb's filled 4f levels too high, which narrows the gap of a compound of divalent Yb or closes it.", "Beside the open 4f shell of trivalent Ce, Eu or Yb, the gap in r²SCAN+U usually opens at the 4f levels, and was 4 to 8 times too narrow in our tests on five oxides.", "With spin–orbit coupling a gap in r²SCAN+U is usually too narrow, so it needn't be nearer the real one than the gap without.", "r²SCAN+U can choose the wrong magnetic order, or give one to a crystal that really has none."], "values": {"filled_shells": {"Yb 5d": {"electrons_per_atom": 1.1, "centre_eV": -3.54, "lower_mark_eV": -5.3, "upper_mark_eV": -1.3}, "Yb 4f": {"electrons_per_atom": 13.1, "centre_eV": -1.4, "lower_mark_eV": -2.5, "upper_mark_eV": -0.4}, "Mn 3d": {"electrons_per_atom": 4.8, "centre_eV": -4.07, "lower_mark_eV": -5.9, "upper_mark_eV": -1.5}, "O 2p": {"electrons_per_atom": 4.9, "centre_eV": -2.9, "lower_mark_eV": -5.3, "upper_mark_eV": -0.9}}, "shares_within_0.3_eV_of_the_valence_band_top_percent": {"Yb 4f": 69, "O 2p": 28, "Yb 5d": 1, "Mn 3d": 1, "the rest": 1}, "shares_within_0.3_eV_of_the_conduction_band_bottom_percent": {"Yb 4f": 88, "O 2p": 9, "Mn 3d": 1, "the rest": 1}, "shares_of_the_highest_filled_state_percent": {"Yb 4f": 62, "O 2p": 37, "the rest": 1}, "shares_of_the_lowest_empty_state_percent": {"Yb 4f": 96, "O 2p": 2, "the rest": 2}, "other_spins_edge_below_the_valence_band_top_eV": 0.33, "other_spins_edge_above_the_conduction_band_bottom_eV": 0.55, "top_and_bottom_have_opposite_spins": false}, "structure": {"origin_choice": 2, "cell": {"a": 9.825}, "sites": [["Yb", "16c", 0, 0, 0], ["Mn", "16d", 0.5, 0.5, 0.5], ["O", "8a", 0.125, 0.125, 0.125], ["O", "48f", 0.42, 0.125, 0.125]], "relaxed_in": "r²SCAN+U (U = 1.7 eV on Mn)", "starting_structure": "a guess, made by putting other elements into another crystal's structure, and relaxing or resizing it with learned potentials"}, "ground_state": {"method": "r²SCAN+U", "program": "our DFT code", "energy_above_hull_meV_per_atom": 0, "magnetic_order": "ferromagnetic"}, "run_times": {"this_property": ["Our DFT code, r²SCAN+U single point with density of states (22 atoms, 5×5×5 k-mesh, 10×10×10 k-mesh for the density of states, spin-polarised): 57 s on 16 vCPUs (Intel Xeon)."]}}